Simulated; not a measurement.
{"series": "(CH3)2NNH2* + O* → CH3N(CH2)NH2* + OH* on Ru(0001)", "what_changes": "the layer that covers the face", "about": "These values are gathered from the members' own records, and the series may have further members that aren't given here. A pair of members is compared in the methods that have both. The methods disagree on it if two put it in opposite orders, each by more than any stated margin, and it's otherwise too close to tell if one is within that margin. Signs are counted likewise. A percentage is null where the mean size is within the margin. Agreement between methods doesn't show that they're right.", "quantities": [{"quantity": "the top above the reactants, in eV", "methods_and_checks": ["Plane-wave PAW DFT. rev-vdW-DF2 made the structures and vibrations, from starts that learned potentials proposed, and r²SCAN+rVV10, optB88-vdW and RPBE are single points on those structures. optB88-vdW is close kin to rev-vdW-DF2, so their agreement shows little. RPBE has no dispersion, so it binds large fragments too weakly, to the slab and to each other. A star marks what is adsorbed. Energies are electronic, with no zero-point energy unless they say so. PET-MAD ran with D3 dispersion. A covered cell keeps its whole layer, and no barrier to getting through that is counted. Against 15 barriers of small molecules on Ru, Rh, Ir and NiAl, derived from measurements (three are those of functionals that match molecular beams, one of them RPBE), the mean absolute error was 0.41 eV (46% of the mean size) in rev-vdW-DF2, 0.50 (55%) in r²SCAN+rVV10, 0.35 (39%) in optB88-vdW and 0.16 (18%) in RPBE. On average rev-vdW-DF2 put the 7 from the gas 0.56 eV (77%) too low, the 5 splittings on the surface 0.29 eV (31%) too low and the 3 recombinations 0.28 eV (22%) too high. In rev-vdW-DF2, 29 differences between them of over 0.2 eV (0.87 on average) were 58% off, and 86% had the right sign. So rev-vdW-DF2 missed our pass mark (0.2 eV and 25%, with differences under 50% off and 85% right in sign). RPBE met it. Trends between faces are barely tested. No measured case had a halogen, a precursor or a large ligand, or was on Mo or a silicide. That check is of clean faces. Among spectators only two values were checked, water's binding among O on Ru and CO's barrier to burning among O on Rh (with 0.44 of a layer, against the measured 0.5), and the mean absolute error was 0.18 eV (20% of the mean size) in rev-vdW-DF2, 0.33 (37%) in r²SCAN+rVV10, 0.18 (21%) in optB88-vdW and 0.27 (30%) in RPBE. These are too few for a pass."], "members": [{"member": "none", "rev-vdW-DF2": 1.38, "r²SCAN+rVV10": 1.4, "optB88-vdW": 1.48, "RPBE": 1.53}, {"member": "O*, 10 in the cell, or 9.8 a nm²", "rev-vdW-DF2": 1.24, "r²SCAN+rVV10": 1.33, "optB88-vdW": 1.23, "RPBE": 1.07}], "agreement": {"margin": 0.05, "all methods but RPBE": {"on_each_member's_sign": {"agree": 2, "disagree": 0}, "on_each_pair's_order": {"agree": 1, "disagree": 0}}, "all methods": {"on_each_member's_sign": {"agree": 2, "disagree": 0}, "on_each_pair's_order": {"agree": 1, "disagree": 0}}, "r²SCAN+rVV10 against rev-vdW-DF2": {"on_each_member's_sign": {"agree": 2, "disagree": 0}, "on_each_pair's_order": {"agree": 1, "disagree": 0}, "mean_difference": 0.055, "mean_absolute_difference_as_percent_of_the_mean_size": 4.2, "mean_absolute_difference_in_changes_between_members_as_percent_of_their_mean_size": 50.0}, "optB88-vdW against rev-vdW-DF2": {"on_each_member's_sign": {"agree": 2, "disagree": 0}, "on_each_pair's_order": {"agree": 1, "disagree": 0}, "mean_difference": 0.045, "mean_absolute_difference_as_percent_of_the_mean_size": 4.2, "mean_absolute_difference_in_changes_between_members_as_percent_of_their_mean_size": 78.6}, "RPBE against rev-vdW-DF2": {"on_each_member's_sign": {"agree": 2, "disagree": 0}, "on_each_pair's_order": {"agree": 1, "disagree": 0}, "mean_difference": -0.01, "mean_absolute_difference_as_percent_of_the_mean_size": 12.2, "mean_absolute_difference_in_changes_between_members_as_percent_of_their_mean_size": 228.6}}}]}